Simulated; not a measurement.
{"formula": "K4SrSi3O9", "space_group": "Ama2", "property": "band gap", "method": {"name": "HSE06, without phonons or spin–orbit coupling, but for the values that name the coupling", "program": "dft"}, "notes": ["HSE06's band edges were sought on its k-mesh, at points where the ground state's bands lie at or near their edges, and where its own levels pointed to a narrower gap. So a place that symmetry doesn't fix is usually taken from those bands, and is only rough.", "Coordinates of k are in the reciprocal axes of the conventional cell."], "structure": {"cell": {"a": 10.999, "b": 7.945, "c": 11.919}, "sites": [["K", "4a", 0, 0, 0], ["K", "4a", 0, 0, 0.4441], ["K", "4b", 0.25, 0.0539, 0.6566], ["K", "4b", 0.25, 0.2234, 0.9491], ["Sr", "4b", 0.25, 0.4901, 0.7099], ["Si", "4b", 0.25, 0.2758, 0.4089], ["Si", "8c", 0.0311, 0.3057, 0.2305], ["O", "4a", 0, 0, 0.6847], ["O", "4b", 0.25, 0.074, 0.4192], ["O", "4b", 0.25, 0.378, 0.524], ["O", "8c", 0.0903, 0.2802, 0.778], ["O", "8c", 0.1027, 0.2134, 0.1314], ["O", "8c", 0.1289, 0.3385, 0.3362]], "relaxed_in": "r²SCAN", "starting_structure": "a calculated one from the Materials Project"}, "values": {"band_gap_eV": 5.97, "gap_type": "indirect, but nearly direct", "valence_top_at": "near k = (0, 0.67, 0)", "conduction_bottom_at": "Γ", "least_direct_gap_eV": 6.0, "least_direct_gap_at": "Γ", "band_gap_with_spin_orbit_eV": 5.97}, "ground_state": {"method": "r²SCAN", "program": "dft", "energy_above_hull_meV_per_atom": 0, "band_gap_eV": 4.94, "magnetic_order": "none"}, "notes_on_the_results": {"notes": ["Spin–orbit coupling doesn't change the gap in r²SCAN on this structure, and so is taken not to change HSE06's."], "on_the_method": {"known_error": "In our tests on crystals other than halides to which it gave 4 to 6 eV, HSE06 missed 14 measured band gaps by 0.4 eV on average, nearly always too narrow, and 28 edges of absorption by as much, either way."}}, "run_times": {"this_property": ["HSE06 single point with band energies (34 atoms, 16 k-points, bands at 4 k-points): 60 s on 16 vCPUs (AMD EPYC).", "r²SCAN+SOC single point with band energies (34 atoms, 24 k-points, with a search for the band edges over many further k-points): 3.7 min on 16 vCPUs (AMD EPYC).", "Together these used 75 vCPU-minutes.", "Of these, the runs added for a study of the band edges with spin–orbit coupling (methods run: r²SCAN+SOC) used 59 vCPU-minutes.", "A calculation may also rest on runs that weren't added for it."]}}